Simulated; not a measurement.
{"formula": "CaB8O11(OH)4", "space_group": "P2_1", "property": "band gap", "method": {"name": "HSE06, without phonons or spin–orbit coupling, but for the values that name the coupling", "program": "dft"}, "values": {"band_gap_eV": 7.26, "gap_type": "direct", "valence_top_at": "Γ", "conduction_bottom_at": "Γ", "least_direct_gap_eV": 7.26, "band_gap_with_spin_orbit_eV": 7.26}, "structure": {"cell": {"a": 7.446, "b": 8.321, "c": 9.778, "beta": 108.06}, "sites": [["Ca", "2a", 0.0987, 0.0011, 0.2777], ["H", "2a", 0.3272, 0.5241, 0.906], ["H", "2a", 0.373, 0.5293, 0.1782], ["H", "2a", 0.3645, 0.05, 0.5692], ["H", "2a", 0.3643, 0.0136, 0.1026], ["B", "2a", 0.013, 0.3329, 0.4869], ["B", "2a", 0.0375, 0.3428, 0.0193], ["B", "2a", 0.0816, 0.0925, 0.9029], ["B", "2a", 0.0872, 0.0922, 0.6428], ["B", "2a", 0.1267, 0.3785, 0.2822], ["B", "2a", 0.3848, 0.0825, 0.8492], ["B", "2a", 0.4053, 0.4802, 0.7308], ["B", "2a", 0.4159, 0.4716, 0.48], ["O", "2a", -0.0003, 0.2479, 0.6024], ["O", "2a", 0.0162, 0.2567, 0.8971], ["O", "2a", 0.0103, 0.0193, 0.7549], ["O", "2a", 0.0195, 0.9992, 0.0044], ["O", "2a", 0.0531, 0.9866, 0.5204], ["O", "2a", 0.0752, 0.2705, 0.3804], ["O", "2a", 0.1096, 0.2828, 0.1547], ["O", "2a", 0.2746, 0.5097, 0.8017], ["O", "2a", 0.2892, 0.0858, 0.9473], ["O", "2a", 0.2938, 0.106, 0.7069], ["O", "2a", 0.3175, 0.443, 0.3399], ["O", "2a", 0.3328, 0.4523, 0.5862], ["O", "2a", 0.4008, 0.0239, 0.4827], ["O", "2a", 0.4039, 0.9769, 0.2048], ["O", "2a", 0.4248, 0.5527, 0.1001]], "relaxed_in": "r²SCAN", "starting_structure": "a measured one from the Crystallography Open Database"}, "ground_state": {"method": "r²SCAN", "program": "dft", "energy_above_hull_meV_per_atom": 0, "band_gap_eV": 6.1, "magnetic_order": "none"}, "notes_on_the_results": {"notes": ["Spin–orbit coupling doesn't change the gap in r²SCAN on this structure, and so is taken not to change HSE06's."], "on_the_method": {"known_error": "In our tests on 19 crystals other than halides to which it gave over 6 eV, HSE06 missed the measured gap, mostly an edge of absorption, by 0.65 eV on average, and was usually too narrow."}}, "run_times": {"this_property": ["HSE06 single point with band energies (56 atoms, 12 k-points, bands at 7 k-points): 79 s on 16 vCPUs (AMD EPYC).", "r²SCAN+SOC single point with band energies (56 atoms, 3×3×3 k-mesh, with a search for the band edges over many further k-points): 4.0 min on 16 vCPUs (AMD EPYC).", "Together these used 85 vCPU-minutes.", "Of these, the runs added for a study of the band edges with spin–orbit coupling (methods run: r²SCAN+SOC) used 63 vCPU-minutes.", "A calculation may also rest on runs that weren't added for it."]}}